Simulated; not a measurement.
{"formula": "Ba3Ag2Te4", "space_group": "C2/m", "property": "dielectric response", "method": {"name": "r²SCAN perturbation theory for the field, and r²SCAN+rVV10 finite displacements for the vibrations, at 0 K", "program": "dft", "known_error": "In our tests against measurements, in r²SCAN, electronic permittivities over 5, in transition metals' compounds, were typically 16% too high (12 crystals), and static ones under 20 in those compounds were 13% off (10, mostly measured at room temperature)."}, "notes": ["The indices and the reflectance, at normal incidence, hold well below the gap and above the vibrations, and the polarisability is by Clausius and Mossotti's relation. A single permittivity is a mean over directions, and the single index and the reflectance follow from the mean electronic permittivity. The principal indices are listed lowest first, and the birefringence is their spread.", "Tensors have x along a and y in the plane of a and b, and a Born tensor is that of the atom at its site's listed position, with a row for each direction of the field. An element's sites are numbered in the structure's order.", "The listed frequencies are harmonic, at Γ and transverse, with each degenerate set given once. Stability away from Γ wasn't calculated.", "The values leave out spin–orbit coupling.", "The remaining notes are on the crystal's structure and ground state.", "r²SCAN+rVV10 puts Cu's and Ag's filled d levels too high, so such a compound's gap is typically 0.6 to 1.1 eV too narrow, and can close.", "With spin–orbit coupling a gap in r²SCAN+rVV10 is usually too narrow, so it needn't be nearer the real one than the gap without."], "structure": {"cell": {"a": 15.866, "b": 4.638, "c": 10.136, "beta": 123.75}, "sites": [["Ag", "4i", 0.3076, 0, 0.6138], ["Ba", "2a", 0, 0, 0], ["Ba", "4i", 0.3663, 0, 0.2836], ["Te", "4i", 0.0848, 0, 0.4021], ["Te", "4i", 0.3202, 0, 0.9065]], "relaxed_in": "r²SCAN+rVV10", "starting_structure": "a calculated one from the Alexandria database"}, "values": {"static_permittivity": 14.2, "electronic_permittivity": 7.05, "ionic_permittivity": 7.13, "refractive_index": 2.65, "principal_refractive_indices": [2.621, 2.662, 2.679], "birefringence": 0.058, "reflectance_below_the_gap": 0.205, "electronic_polarisability_Å3_per_formula_unit": 49.5, "static_permittivity_tensor": [[14.7, 0, 0.6], [0, 14.7, 0], [0.6, 0, 13.2]], "electronic_permittivity_tensor": [[7.18, 0, 0.01], [0, 7.09, 0], [0.01, 0, 6.87]], "born_charges_e": [{"site": "Ag", "mean": 1.02, "tensor": [[0.99, 0, -0.01], [0, 1.18, 0], [0, 0, 0.9]]}, {"site": "Ba1", "mean": 2.5, "tensor": [[2.19, 0, 0.59], [0, 2.46, 0], [0.47, 0, 2.86]]}, {"site": "Ba2", "mean": 2.85, "tensor": [[2.95, 0, -0.05], [0, 2.81, 0], [0.09, 0, 2.78]]}, {"site": "Te1", "mean": -2.61, "tensor": [[-2.6, 0, -0.16], [0, -2.81, 0], [-0.16, 0, -2.41]]}, {"site": "Te2", "mean": -2.52, "tensor": [[-2.43, 0, -0.07], [0, -2.41, 0], [-0.16, 0, -2.7]]}], "infrared_active_frequencies_cm-1": [42, 46, 62, 73, 78, 80, 92, 96, 102, 116, 118, 129], "permittivity_that_each_adds": [0.0, 0.42, 0.01, 0.4, 0.71, 1.36, 1.04, 1.51, 0.26, 0.77, 0.23, 0.42], "other_optical_frequencies_cm-1": [46, 46, 54, 61, 65, 83, 88, 100, 104, 108, 120, 125], "highest_polar_longitudinal_frequency_cm-1": 150}, "ground_state": {"method": "r²SCAN+rVV10", "program": "dft", "energy_above_hull_meV_per_atom": 32, "magnetic_order": "none"}, "notes_on_the_results": {"notes": ["Of the 7.13 that the ions add to the mean permittivity, 1.51 comes from the vibration at 96 cm⁻¹ (kinetic energy 49% Te, 31% Ba and 20% Ag), 1.36 from that at 80 cm⁻¹ (65% Ba and 30% Te) and 1.04 from that at 92 cm⁻¹ (66% Ba and 28% Te). The lowest vibration that adds 0.1 or more is at 46 cm⁻¹ (40% Ag, 31% Te and 30% Ba), and adds 0.42. The polar vibrations' mean frequency, weighted by what each adds and taken over inverse squares, is 84 cm⁻¹.", "The lowest optical vibration's kinetic energy is 57% Ag, 23% Te and 19% Ba, and the highest one's 51% Ba and 49% Te.", "The structure's symmetry forbids piezoelectricity."]}, "run_times": {"this_property": ["r²SCAN+rVV10 finite-difference Γ-point phonons with their ground state (9 atoms, 48 k-points): 57 s on 16 vCPUs (AMD EPYC).", "r²SCAN DFPT permittivity and Born charges with their ground state (9 atoms, 48 k-points, 243-point k-mesh for the density and further k-points of its own for the field's response): 78 s on 16 vCPUs (AMD EPYC).", "Together these used 36 vCPU-minutes."]}}